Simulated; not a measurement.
{"series": "Wet etching by H₃PO₄, with no further water molecules: M(OH)₃–OM(OH)₃", "what_changes": "the element M", "about": "These values are gathered from the members' own records, and the series may have further members that aren't given here. A pair of members is compared in the methods that have both. The methods disagree on it if two put it in opposite orders, each by more than any stated margin, and it's otherwise too close to tell if one is within that margin. Signs are counted likewise. A percentage is null where the mean size is within the margin. Agreement between methods doesn't show that they're right.", "quantities": [{"quantity": "the free-energy barrier at 25 °C, in kJ/mol, as the largest rise from the separate reactants, their complex or an intermediate", "methods_and_checks": ["Each cluster is a free molecule, whose name gives the bond that breaks after a dash, or as atoms 1 and 2 of its SMILES, and one step's rate isn't a film's etch rate. The functionals' values are def2-TZVPD single points by PySCF 2.15.1, in SMD water unless another continuum is named, on B3LYP-D4's structures, which a learned potential proposed, and with B3LYP-D4's vibrations. Any CCSD(T) is Psi4 1.11's DLPNO, with MP2's correction to the basis limit and ωB97M-V's solvation. The separate reactants are the cluster alone, and the etchant with its waters, each at 1 mol/L but for water, which is pure. Every method's barrier is along the path whose top is the lowest found by ωB97M-V, though it may start from a minimum beside that path, and every method's highest free energy is on that same path, which needn't be the lowest by the other methods. These calculations missed their check against measurements. ωB97M-V's barriers are 13 kJ/mol (17%) off on average for molecules in water, and order 49 of 53 clearly different pairs rightly, but its differences are about as far off as the measured ones are large. Against films' etch rates it's 27 kJ/mol (30%) off for Si, Ge and their compounds, and 44 (54%) too low for metals' oxides. It orders only 24 of 35 clear pairs of films rightly, and wrongly makes nitride faster than silica in dilute HF, and Ge slower than Si in H₂O₂.", {"for": ["Sn(OH)₃–OSn(OH)₃", "Ti(OH)₃–OTi(OH)₃", "Zr(OH)₃–OZr(OH)₃", "Hf(OH)₃–OHf(OH)₃"], "about": "A metal starts with at most four neighbours here, fewer than it has in many solids, and so may react far more easily than its film. Its levels include its uptake of water, which is taken to be fast, so they aren't like for like with a nonmetal's. It can take up only the case's own few waters, which it shares with any second metal, so it may still have too few."}], "members": [{"member": "Si(OH)₃–OSi(OH)₃", "note": "Associative. Its record lists a doubt.", "ωB97M-V": 79.7, "PBE0-D3(BJ)": 84.3, "r²SCAN-D4": 80.7, "LC-ωPBE-D3(BJ)": 77.7, "ωB97M-V in C-PCM": 78.3}, {"member": "Ge(OH)₃–OGe(OH)₃", "note": "Associative.", "ωB97M-V": 34.3, "PBE0-D3(BJ)": 41.6, "r²SCAN-D4": 35.9, "LC-ωPBE-D3(BJ)": 36.2, "ωB97M-V in C-PCM": 28.3}, {"member": "Sn(OH)₃–OSn(OH)₃", "note": "Binding first.", "ωB97M-V": 44.5, "PBE0-D3(BJ)": 44.4, "r²SCAN-D4": 43.9, "LC-ωPBE-D3(BJ)": 47.8, "ωB97M-V in C-PCM": 67.3}, {"member": "Ti(OH)₃–OTi(OH)₃", "note": "Binding first.", "ωB97M-V": 58.5, "PBE0-D3(BJ)": 60.8, "r²SCAN-D4": 57.8, "LC-ωPBE-D3(BJ)": 51.3, "ωB97M-V in C-PCM": 54.1}, {"member": "Zr(OH)₃–OZr(OH)₃", "note": "Binding first.", "ωB97M-V": 58.5, "PBE0-D3(BJ)": 51.9, "r²SCAN-D4": 54.8, "LC-ωPBE-D3(BJ)": 54.2, "ωB97M-V in C-PCM": 78.6}, {"member": "Hf(OH)₃–OHf(OH)₃", "note": "Binding first.", "ωB97M-V": 64.8, "PBE0-D3(BJ)": 60.2, "r²SCAN-D4": 62.8, "LC-ωPBE-D3(BJ)": 63.4, "ωB97M-V in C-PCM": 82.9}], "agreement": {"margin": 4.0, "all methods": {"on_each_member's_sign": {"agree": 6, "disagree": 0}, "on_each_pair's_order": {"agree": 9, "disagree": 3, "too_close_to_tell": 3}}, "PBE0-D3(BJ) against ωB97M-V": {"on_each_member's_sign": {"agree": 6, "disagree": 0}, "on_each_pair's_order": {"agree": 12, "disagree": 0, "too_close_to_tell": 3}, "mean_difference": 0.483, "mean_absolute_difference_as_percent_of_the_mean_size": 7.5, "mean_absolute_difference_in_changes_between_members_as_percent_of_their_mean_size": 34.6}, "r²SCAN-D4 against ωB97M-V": {"on_each_member's_sign": {"agree": 6, "disagree": 0}, "on_each_pair's_order": {"agree": 14, "disagree": 0, "too_close_to_tell": 1}, "mean_difference": -0.733, "mean_absolute_difference_as_percent_of_the_mean_size": 2.8, "mean_absolute_difference_in_changes_between_members_as_percent_of_their_mean_size": 12.4}, "LC-ωPBE-D3(BJ) against ωB97M-V": {"on_each_member's_sign": {"agree": 6, "disagree": 0}, "on_each_pair's_order": {"agree": 13, "disagree": 0, "too_close_to_tell": 2}, "mean_difference": -1.62, "mean_absolute_difference_as_percent_of_the_mean_size": 5.9, "mean_absolute_difference_in_changes_between_members_as_percent_of_their_mean_size": 24.9}, "ωB97M-V in C-PCM against ωB97M-V": {"on_each_member's_sign": {"agree": 6, "disagree": 0}, "on_each_pair's_order": {"agree": 11, "disagree": 2, "too_close_to_tell": 2}, "mean_difference": 8.2, "mean_absolute_difference_as_percent_of_the_mean_size": 21.4, "mean_absolute_difference_in_changes_between_members_as_percent_of_their_mean_size": 82.3}}}, {"quantity": "the path's highest free energy above the separate reactants at 25 °C, in kJ/mol", "methods_and_checks": ["Each cluster is a free molecule, whose name gives the bond that breaks after a dash, or as atoms 1 and 2 of its SMILES, and one step's rate isn't a film's etch rate. The functionals' values are def2-TZVPD single points by PySCF 2.15.1, in SMD water unless another continuum is named, on B3LYP-D4's structures, which a learned potential proposed, and with B3LYP-D4's vibrations. Any CCSD(T) is Psi4 1.11's DLPNO, with MP2's correction to the basis limit and ωB97M-V's solvation. The separate reactants are the cluster alone, and the etchant with its waters, each at 1 mol/L but for water, which is pure. Every method's barrier is along the path whose top is the lowest found by ωB97M-V, though it may start from a minimum beside that path, and every method's highest free energy is on that same path, which needn't be the lowest by the other methods. These calculations missed their check against measurements. ωB97M-V's barriers are 13 kJ/mol (17%) off on average for molecules in water, and order 49 of 53 clearly different pairs rightly, but its differences are about as far off as the measured ones are large. Against films' etch rates it's 27 kJ/mol (30%) off for Si, Ge and their compounds, and 44 (54%) too low for metals' oxides. It orders only 24 of 35 clear pairs of films rightly, and wrongly makes nitride faster than silica in dilute HF, and Ge slower than Si in H₂O₂.", {"for": ["Sn(OH)₃–OSn(OH)₃", "Ti(OH)₃–OTi(OH)₃", "Zr(OH)₃–OZr(OH)₃", "Hf(OH)₃–OHf(OH)₃"], "about": "A metal starts with at most four neighbours here, fewer than it has in many solids, and so may react far more easily than its film. Its levels include its uptake of water, which is taken to be fast, so they aren't like for like with a nonmetal's. It can take up only the case's own few waters, which it shares with any second metal, so it may still have too few."}], "members": [{"member": "Si(OH)₃–OSi(OH)₃", "ωB97M-V": 76.0, "PBE0-D3(BJ)": 72.8, "r²SCAN-D4": 68.7, "LC-ωPBE-D3(BJ)": 72.7, "ωB97M-V in C-PCM": 68.0}, {"member": "Ge(OH)₃–OGe(OH)₃", "ωB97M-V": 25.7, "PBE0-D3(BJ)": 24.7, "r²SCAN-D4": 18.9, "LC-ωPBE-D3(BJ)": 25.6, "ωB97M-V in C-PCM": 21.6}, {"member": "Sn(OH)₃–OSn(OH)₃", "ωB97M-V": -7.2, "PBE0-D3(BJ)": -6.9, "r²SCAN-D4": -13.4, "LC-ωPBE-D3(BJ)": -7.9, "ωB97M-V in C-PCM": 16.2}, {"member": "Ti(OH)₃–OTi(OH)₃", "ωB97M-V": 18.8, "PBE0-D3(BJ)": 16.1, "r²SCAN-D4": 11.6, "LC-ωPBE-D3(BJ)": 11.8, "ωB97M-V in C-PCM": 20.9}, {"member": "Zr(OH)₃–OZr(OH)₃", "ωB97M-V": -17.9, "PBE0-D3(BJ)": -30.9, "r²SCAN-D4": -27.9, "LC-ωPBE-D3(BJ)": -25.4, "ωB97M-V in C-PCM": 0.3}, {"member": "Hf(OH)₃–OHf(OH)₃", "ωB97M-V": -19.4, "PBE0-D3(BJ)": -30.6, "r²SCAN-D4": -29.2, "LC-ωPBE-D3(BJ)": -25.9, "ωB97M-V in C-PCM": -0.7}], "agreement": {"margin": 4.0, "all methods": {"on_each_member's_sign": {"agree": 3, "disagree": 1, "too_close_to_tell": 2}, "on_each_pair's_order": {"agree": 13, "disagree": 0, "too_close_to_tell": 2}}, "PBE0-D3(BJ) against ωB97M-V": {"on_each_member's_sign": {"agree": 6, "disagree": 0}, "on_each_pair's_order": {"agree": 14, "disagree": 0, "too_close_to_tell": 1}, "mean_difference": -5.13, "mean_absolute_difference_as_percent_of_the_mean_size": 19.0, "mean_absolute_difference_in_changes_between_members_as_percent_of_their_mean_size": 15.4}, "r²SCAN-D4 against ωB97M-V": {"on_each_member's_sign": {"agree": 6, "disagree": 0}, "on_each_pair's_order": {"agree": 14, "disagree": 0, "too_close_to_tell": 1}, "mean_difference": -7.88, "mean_absolute_difference_as_percent_of_the_mean_size": 28.7, "mean_absolute_difference_in_changes_between_members_as_percent_of_their_mean_size": 4.4}, "LC-ωPBE-D3(BJ) against ωB97M-V": {"on_each_member's_sign": {"agree": 6, "disagree": 0}, "on_each_pair's_order": {"agree": 14, "disagree": 0, "too_close_to_tell": 1}, "mean_difference": -4.18, "mean_absolute_difference_as_percent_of_the_mean_size": 15.2, "mean_absolute_difference_in_changes_between_members_as_percent_of_their_mean_size": 9.3}, "ωB97M-V in C-PCM against ωB97M-V": {"on_each_member's_sign": {"agree": 3, "disagree": 1, "too_close_to_tell": 2}, "on_each_pair's_order": {"agree": 13, "disagree": 0, "too_close_to_tell": 2}, "mean_difference": 8.38, "mean_absolute_difference_as_percent_of_the_mean_size": 45.2, "mean_absolute_difference_in_changes_between_members_as_percent_of_their_mean_size": 38.1}}}, {"quantity": "the free energy of the whole reaction with the neutral reagent, between separate molecules with no explicit water at 25 °C, in kJ/mol", "methods_and_checks": ["Each cluster is a free molecule, whose name gives the bond that breaks after a dash, or as atoms 1 and 2 of its SMILES, and one step's rate isn't a film's etch rate. The functionals' values are def2-TZVPD single points by PySCF 2.15.1, in SMD water unless another continuum is named, on B3LYP-D4's structures, which a learned potential proposed, and with B3LYP-D4's vibrations. Any CCSD(T) is Psi4 1.11's DLPNO, with MP2's correction to the basis limit and ωB97M-V's solvation. The separate reactants are the cluster alone, and the etchant with its waters, each at 1 mol/L but for water, which is pure.", "Against eight measured equilibria, ωB97M-V's net reactions are 28 kJ/mol (109%) too favourable for the four in which HF replaces a borate's OH, and 6 (47%) off on average for the rest."], "members": [{"member": "Si(OH)₃–OSi(OH)₃", "ωB97M-V": 7.5, "PBE0-D3(BJ)": 7.2, "r²SCAN-D4": 7.6, "LC-ωPBE-D3(BJ)": 7.4, "CCSD(T)": 7.5, "ωB97M-V in C-PCM": 6.6}, {"member": "Ge(OH)₃–OGe(OH)₃", "ωB97M-V": -1.2, "PBE0-D3(BJ)": -1.5, "r²SCAN-D4": -0.5, "LC-ωPBE-D3(BJ)": -1.7, "CCSD(T)": -0.3, "ωB97M-V in C-PCM": 4.0}, {"member": "Sn(OH)₃–OSn(OH)₃", "ωB97M-V": -15.8, "PBE0-D3(BJ)": -16.9, "r²SCAN-D4": -14.6, "LC-ωPBE-D3(BJ)": -17.3, "CCSD(T)": -12.1, "ωB97M-V in C-PCM": -7.7}, {"member": "Ti(OH)₃–OTi(OH)₃", "ωB97M-V": -0.7, "PBE0-D3(BJ)": 0.1, "r²SCAN-D4": 2.4, "LC-ωPBE-D3(BJ)": -2.8, "CCSD(T)": 10.0, "ωB97M-V in C-PCM": 4.9}, {"member": "Zr(OH)₃–OZr(OH)₃", "ωB97M-V": -19.7, "PBE0-D3(BJ)": -18.8, "r²SCAN-D4": -15.9, "LC-ωPBE-D3(BJ)": -23.1, "CCSD(T)": -13.1, "ωB97M-V in C-PCM": -10.2}, {"member": "Hf(OH)₃–OHf(OH)₃", "ωB97M-V": -20.6, "PBE0-D3(BJ)": -20.7, "r²SCAN-D4": -17.9, "LC-ωPBE-D3(BJ)": -24.4, "CCSD(T)": -14.8, "ωB97M-V in C-PCM": -9.7}], "agreement": {"margin": 4.0, "all methods": {"on_each_member's_sign": {"agree": 4, "disagree": 0, "too_close_to_tell": 2}, "on_each_pair's_order": {"agree": 9, "disagree": 0, "too_close_to_tell": 6}}, "PBE0-D3(BJ) against ωB97M-V": {"on_each_member's_sign": {"agree": 4, "disagree": 0, "too_close_to_tell": 2}, "on_each_pair's_order": {"agree": 11, "disagree": 0, "too_close_to_tell": 4}, "mean_difference": -0.0167, "mean_absolute_difference_as_percent_of_the_mean_size": 5.3, "mean_absolute_difference_in_changes_between_members_as_percent_of_their_mean_size": 6.4}, "r²SCAN-D4 against ωB97M-V": {"on_each_member's_sign": {"agree": 4, "disagree": 0, "too_close_to_tell": 2}, "on_each_pair's_order": {"agree": 11, "disagree": 0, "too_close_to_tell": 4}, "mean_difference": 1.93, "mean_absolute_difference_as_percent_of_the_mean_size": 17.7, "mean_absolute_difference_in_changes_between_members_as_percent_of_their_mean_size": 12.8}, "LC-ωPBE-D3(BJ) against ωB97M-V": {"on_each_member's_sign": {"agree": 4, "disagree": 0, "too_close_to_tell": 2}, "on_each_pair's_order": {"agree": 12, "disagree": 0, "too_close_to_tell": 3}, "mean_difference": -1.9, "mean_absolute_difference_as_percent_of_the_mean_size": 17.4, "mean_absolute_difference_in_changes_between_members_as_percent_of_their_mean_size": 13.1}, "CCSD(T) against ωB97M-V": {"on_each_member's_sign": {"agree": 4, "disagree": 0, "too_close_to_tell": 2}, "on_each_pair's_order": {"agree": 10, "disagree": 0, "too_close_to_tell": 5}, "mean_difference": 4.62, "mean_absolute_difference_as_percent_of_the_mean_size": 42.3, "mean_absolute_difference_in_changes_between_members_as_percent_of_their_mean_size": 34.3}, "ωB97M-V in C-PCM against ωB97M-V": {"on_each_member's_sign": {"agree": 4, "disagree": 0, "too_close_to_tell": 2}, "on_each_pair's_order": {"agree": 9, "disagree": 0, "too_close_to_tell": 6}, "mean_difference": 6.4, "mean_absolute_difference_as_percent_of_the_mean_size": 61.4, "mean_absolute_difference_in_changes_between_members_as_percent_of_their_mean_size": 35.1}}}]}